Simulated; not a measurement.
{"formula": "Rb3Ca2CdF9", "space_group": "P-3m1", "property": "relaxed structure and formation energy", "method": {"name": "r²SCAN", "program": "dft", "known_error": "On oxides and halides in our tests, it missed measured formation enthalpies by 0.07 eV per atom and volumes by 1% on average. Its competing phases and elements may have used any of our builds. Put on one zero, their energies agreed within 0.13 meV per atom in nine of ten, but about one magnetic run in fifty ended in another state."}, "notes": ["A learned potential took the relaxation's first steps, and DFT finished it. No distortion of lower symmetry was looked for, except any that an order of spins or orbitals brings, so the crystal may be unstable against one.", "The hull is built from a list of measured and predicted phases of these elements, in the same method. Most of those were relaxed by a learned potential and then loosely by DFT, which in a few left the potential's cell as it was.", "A label such as Rb1 counts that element's sites, in the structure's order.", "The formation energy is relative to bcc Rb, fcc Ca, hcp Cd and F₂ molecules.", "Our list of phases has no other structure of this formula, so none was compared.", "The gap of a halide in r²SCAN is typically 25 to 35% too narrow, by our tests."], "values": {"formation_energy_eV_per_atom": -3.384, "energy_above_hull_meV_per_atom": 0, "cohesive_energy_eV_per_atom": 4.41, "band_gap_eV": 6.2, "gap_is_direct": false, "least_direct_gap_eV": 6.3, "density_g_per_cm3": 3.93, "volume_Å3_per_atom": 17.47, "magnetic_order": "none", "dimensions_of_bonding": 3, "is_polar": false, "nearest_neighbours_Å": {"Cd–F": 2.21, "Ca–F": 2.22, "Rb–F": 3.11}, "neighbours": {"Rb1": "12 F at 3.14 Å [RbF₁₂ cuboctahedron]", "Rb2": "12 F (3 at 3.11, 6 at 3.14 and 3 at 3.17 Å) [RbF₁₂ cuboctahedron]", "Ca": "6 F at 2.22 Å [CaF₆ octahedron]", "Cd": "6 F at 2.21 Å [CdF₆ octahedron]", "F1": "2 Ca at 2.22 Å (180° apart) and 4 Rb (2 at 3.14 and 2 at 3.17 Å)", "F2": "1 Cd at 2.21 Å, 1 Ca at 2.22 Å and 4 Rb (1 at 3.11 and 3 at 3.14 Å)"}, "shortest_distances_of_other_pairs_Å": {"Rb–Ca": 3.81, "Rb–Cd": 3.83}, "lowest_mixture_of_other_formulas": [{"formula": "Rb2CaCdF6", "space_group": "Fm-3m", "share_of_atoms": 0.667, "formation_energy_eV_per_atom": -3.217, "structure_is_from": "Alexandria"}, {"formula": "RbCaF3", "space_group": "Pm-3m", "share_of_atoms": 0.333, "formation_energy_eV_per_atom": -3.72, "structure_is_from": "the Materials Project"}], "energy_above_that_mixture_meV_per_atom": 0}, "structure": {"cell": {"a": 6.274, "c": 7.688}, "sites": [["Rb", "1a", 0, 0, 0], ["Rb", "2d", "1/3", "2/3", 0.3378], ["Ca", "2d", "1/3", "2/3", 0.8337], ["Cd", "1b", 0, 0, 0.5], ["F", "3e", 0.5, 0, 0], ["F", "6i", 0.1666, 0.8334, 0.6659]], "relaxed_in": "r²SCAN", "before_relaxation": {"source": "a calculated one from the Alexandria database", "space_group": "P-3m1", "cell": {"a": 6.372, "c": 7.811}, "sites": [["Rb", "1a", 0, 0, 0], ["Rb", "2d", "1/3", "2/3", 0.3382], ["Ca", "2d", "1/3", "2/3", 0.8347], ["Cd", "1b", 0, 0, 0.5], ["F", "3e", 0.5, 0, 0], ["F", "6i", 0.167, 0.833, 0.6664]]}}, "notes_on_the_results": {"notes": ["Through its 6 F, Ca shares corners with 3 Ca (Ca–F–Ca 180°) and 3 Cd. Through its 6 F, Cd shares corners with 6 Ca. That count leaves out Rb.", "The relaxed crystal is itself among the listed phases, one from Alexandria.", "No moments survive from a start with parallel spins.", "The band gap is indirect, from A to Γ. The least direct gap lies at Γ."]}, "run_times": {"relaxation_and_ground_state": ["The learned potential PET-MAD, first guess at the structure, which DFT may not use (15 atoms): 14 s on 4 vCPUs (AMD EPYC).", "r²SCAN single point, 2 runs (15 atoms): 13 s (36 k-points, spin-polarised) and 23 s (144 k-points) on 4 vCPUs (Intel Xeon).", "r²SCAN relaxation (15 atoms, 36 k-points, 4 steps): 12 s on 4 vCPUs (Intel Xeon).", "r²SCAN single point with band energies, 2 runs (15 atoms, 36 k-points): 11 s (bands at 6 k-points) and 19 s (bands at 38 k-points) on 4 vCPUs (Intel Xeon).", "Together these used 6.1 vCPU-minutes."]}}